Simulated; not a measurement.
{"title": "Cr dissolved in Ta₂AlC", "series": ["Cr in conducting carbides, between the sites", "Cr in conducting carbides, on a metal's site", "Guests in Ta₂AlC, between the sites", "Guests in Ta₂AlC, on the Al site", "Guests in Ta₂AlC, on the Ta site"], "method": "Plane-wave PAW DFT in our DFT code, in a neutral periodic cell of the ideal crystal, of fixed size, at 0 K, with no zero-point energy or spin–orbit coupling. The learned potential PET-OMat-S 1.0 proposed starting structures, and gives none of the values. r²SCAN relaxed them with quicker settings: a 2×2×2 k-mesh, a smearing of 0.2 eV, coarser grids, larger cores for a host's late metals, and plane waves that fade out around 390 eV. r²SCAN's energies are single points at those structures, on a 6×6×5 mesh (interpolated from a coarser one) with that cutoff at 510 eV and a search for lower electronic and magnetic states, and are extrapolated from a smearing of 0.1 eV to none. PBEsol, RPBE and optB86b-vdW gave single points on the coarse mesh, with spin only where r²SCAN has moments and with those structures stretched to each one's own lattice, and take r²SCAN's correction for the mesh. As a second code, VASP repeated r²SCAN's single points on the coarse mesh, at 600 eV and with its own PAW datasets, and takes the same correction. It's left out where its run seems to have lost the guest's moment, or didn't converge. Tantalum has 13 valence electrons.", "definitions": "A solution energy is that of putting one guest atom in the crystal, and is positive where that costs energy. The guest comes from body-centred cubic Cr, begun antiferromagnetic, whose atoms' moments, in μB, are 2.5 in r²SCAN, 0.0 in PBEsol, 1.4 in RPBE and 0.8 in optB86b-vdW. A removed host atom joins its own pure element (body-centred cubic Ta; face-centred cubic Al; diamond), so energies for different sites aren't for one equilibrium. A relaxation volume is by how much the defect would swell the crystal at a fixed shape (which the bulk modulus also assumes), from the cell's pressure. The strain energy is roughly what that swelling would take off the solution energy, and hasn't been taken off.", "known_errors": "These solution energies haven't been checked against measurements. In tests, a final mesh 1.6 times as dense moved 9 solution energies by 0.03 eV on average (0.9% of their size, and 0.06 eV at most). Cells of twice the size moved 15 solution energies by 0.05 eV on average (1.4% of their size, and 0.19 eV at most). VASP in our DFT code's place moved 9 solution energies by 0.01 eV on average (0.3% of their size, and 0.03 eV at most).", "host": {"name": "Ta₂AlC", "structure": "layered MAX phase", "space_group": "P6_3/mmc (194)", "r²SCAN lattice constants, Å": [3.076, 3.076, 13.93], "r²SCAN bulk modulus, GPa": 205, "supercell": "128 sites, at least 12.3 Å from their images", "formation energy, eV per atom": {"r²SCAN": -0.62, "PBEsol": -0.58, "RPBE": -0.56, "optB86b-vdW": -0.57, "r²SCAN in VASP": -0.62}}, "sites": {"on the Ta site": {"solution energy, eV": {"against pure Ta": {"r²SCAN": 1.22, "PBEsol": 1.28, "RPBE": 1.14, "optB86b-vdW": 1.23}}, "agreement": "r²SCAN, PBEsol, RPBE and optB86b-vdW put it from 1.14 to 1.28 eV, a spread of 11% of r²SCAN's value.", "in r²SCAN": {"guest's nearest atoms' distances, Å": {"C": [2.1, 2.11, 2.11]}, "guest's moment, μB": 2.34, "relaxation volume, Å³": -3.4, "guest's moment in the other methods, μB": {"PBEsol": 1.03, "RPBE": 1.75, "optB86b-vdW": 1.32}, "those distances in the perfect crystal, Å": {"C": [2.18, 2.18, 2.18]}, "guest's distance from the site, Å": 0.06, "largest move of a host atom, Å": 0.08, "strain energy of the fixed cell, eV": 0.0, "atoms around the guest (x y z from it, Å)": "C 0.00 -1.74 -1.17; C -1.52 0.89 -1.17; C 1.52 0.89 -1.17; Al -1.47 -0.84 2.26; Al 1.47 -0.84 2.26; Al 0.00 1.71 2.26; Ta -1.53 -0.86 -2.44; Ta 1.53 -0.86 -2.44; Ta 0.00 1.78 -2.44; Ta -1.53 -2.65 0.06; Ta 1.53 -2.65 0.06; Ta -3.06 0.01 0.06; Ta 3.06 0.01 0.06; Ta 1.53 2.65 0.06; Ta -1.53 2.65 0.06"}}, "on the Al site": {"solution energy, eV": {"against pure Al": {"r²SCAN": 1.42, "PBEsol": 1.83, "RPBE": 1.45, "optB86b-vdW": 1.73}}, "agreement": "r²SCAN, PBEsol, RPBE and optB86b-vdW put it from 1.42 to 1.83 eV, a spread of 29% of r²SCAN's value.", "in r²SCAN": {"guest's nearest atoms' distances, Å": {"Ta": [2.87, 2.87, 2.87, 2.87, 2.88, 2.89], "Al": [3.0, 3.0, 3.0, 3.0, 3.01, 3.01]}, "guest's moment, μB": 3.32, "relaxation volume, Å³": 2.2, "those distances in the perfect crystal, Å": {"Ta": [2.85, 2.85, 2.85, 2.85, 2.85, 2.85], "Al": [3.08, 3.08, 3.08, 3.08, 3.08, 3.08]}, "guest's distance from the site, Å": 0.01, "largest move of a host atom, Å": 0.08, "strain energy of the fixed cell, eV": 0.0, "atoms around the guest (x y z from it, Å)": "Ta -1.54 0.87 -2.26; Ta 1.54 0.87 2.26; Ta 1.54 0.87 -2.26; Ta -1.54 0.87 2.26; Ta 0.00 -1.79 -2.26; Ta 0.00 -1.79 2.26; Al -1.51 2.59 0.00; Al 1.51 2.59 0.00; Al -3.00 0.00 0.00; Al 3.00 0.00 0.00; Al 1.49 -2.62 0.00; Al -1.49 -2.62 0.00"}}, "added, as an interstitial": {"solution energy, eV": {"r²SCAN": 2.62, "PBEsol": 2.59, "RPBE": 2.47, "optB86b-vdW": 2.47, "r²SCAN in VASP": 2.59}, "agreement": "r²SCAN, PBEsol, RPBE and optB86b-vdW put it from 2.47 to 2.62 eV, a spread of 6% of r²SCAN's value.", "in r²SCAN": {"form": "The guest lies off the sites, 0.96 Å from the nearest. Empty or shared site: Al (1.0 Å from the guest). An atom of Al lies off the sites, 2.28 Å from the guest.", "guest's nearest atoms' distances, Å": {"Al": [2.28, 2.4, 2.57, 2.88], "Ta": [2.63, 2.63, 2.79, 2.79]}, "guest's moment, μB": 0.95, "relaxation volume, Å³": 10.1, "atoms around the guest (x y z from it, Å)": "Al 1.44 -1.76 0.00; Al -1.54 1.84 0.00; Al 1.82 1.82 0.00; Ta -1.36 -0.03 -2.24; Ta -1.36 -0.03 2.24; Ta 1.73 -0.05 -2.19; Ta 1.73 -0.05 2.19; Al -2.73 -0.92 0.00; Ta 0.18 2.57 2.19; Ta 0.18 2.57 -2.19", "strain energy of the fixed cell, eV": 0.04}}}, "run_times": ["r²SCAN relaxation of the perfect supercell, in our DFT code (128 atoms): 80 s on 16 vCPUs (AMD EPYC).", "r²SCAN single points at the full cutoff, on the fine mesh with a search for lower electronic states, and on the coarse mesh, in our DFT code (128 atoms): 576 s on 32 vCPUs (AMD EPYC).", "single points in PBEsol, RPBE, optB86b-vdW, in our DFT code (128 atoms): 122 s on 8 vCPUs (AMD EPYC).", "relaxations of a reference crystal or molecule in each functional, in our DFT code, 10 runs (1 to 8 atoms): 5 to 56 s each on 8 vCPUs (AMD EPYC, Intel Xeon).", "a search for single sites' forms with the learned potential PET-OMat-S 1.0, which only proposes structures, 2 runs (128 atoms): 68 to 72 s each on 4 vCPUs (AMD EPYC).", "r²SCAN relaxations of one site, in our DFT code, 2 runs (128 atoms): 351 to 430 s each on 8 vCPUs (AMD EPYC 9755, Intel Xeon 6975P-C).", "r²SCAN single points at the full cutoff, on the fine mesh with a search for lower electronic states, and on the coarse mesh, in our DFT code, 6 runs (128 to 129 atoms): 35 to 50 s each on one H100.", "single points in PBEsol, RPBE, optB86b-vdW, in our DFT code, 3 runs (128 to 129 atoms): 45 to 94 s each on one H100.", "a search for forms and paths with the learned potential PET-OMat-S 1.0, which only proposes structures (129 atoms): 1,668 s on 8 vCPUs (AMD EPYC).", "a stretch of the search for the lowest path, which is many r²SCAN relaxations and elastic bands, in our DFT code (129 atoms): 1,130 s on one H100."]}